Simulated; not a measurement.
{"formula": "La2CuO4", "space_group": "I4/mmm", "property": "magnetic ordering temperature, exchange couplings and magnons", "method": {"name": "r²SCAN linear response, with a classical Monte Carlo", "program": "The DFT code and UppASD 6.0.2"}, "notes": ["These values belong to the calculated collinear order, which may well not be the real one, and another order would have others.", "The spins are turned slightly, with all the electrons free to relax, and the energy is mapped on E = −Σ J e·e over pairs of unit vectors, so a positive J favours parallel spins.", "The Curie–Weiss temperature is much rougher than an ordering temperature, and can have the wrong sign where couplings compete.", "A coupling's neighbours are the number of such pairs that an atom of its first site has, on average.", "With the same couplings, quantum spins S would have mean-field and Curie–Weiss temperatures (S + 1)/S times as large as these classical ones.", "The remaining notes are on the crystal's structure and ground state.", "r²SCAN can choose the wrong magnetic order, or give one to a crystal that really has none."], "caution": "Some of these results are doubtful; see the notes after them.", "values": {"neel_temperature_K": 140, "mean_field_temperature_K": 338, "curie_weiss_temperature_K": -336, "model_keeps_the_order": true, "magnon_bandwidth_meV": 472, "fastest_magnon_speed_km_per_s": 130, "mean_spins_with_what_they_induce_μB": {"Cu": 0.61}, "chief_couplings": [{"pair": "Cu–Cu", "distance_Å": 3.99, "neighbours": 4, "spins": "opposed", "J_meV": -19.1}, {"pair": "Cu–Cu", "distance_Å": 5.64, "neighbours": 4, "spins": "parallel", "J_meV": 7.1}, {"pair": "Cu–Cu", "distance_Å": 7.98, "neighbours": 4, "spins": "parallel", "J_meV": -8.5}, {"pair": "Cu–Cu", "distance_Å": 8.93, "neighbours": 8, "spins": "opposed", "J_meV": -1.6}, {"pair": "Cu–Cu", "distance_Å": 8.93, "neighbours": 16, "spins": "half opposed", "J_meV": 0.0}, {"pair": "Cu–Cu", "distance_Å": 11.29, "neighbours": 4, "spins": "parallel", "J_meV": 3.4}]}, "measured": ["Measured: Néel temperature 325 K (K2NiF4 type).", "Measured: Néel temperature 317 K (K2NiF4 type)."], "structure": {"cell": {"a": 3.991, "c": 12.625}, "sites": [["La", "4e", 0, 0, 0.3515], ["Cu", "2a", 0, 0, 0], ["O", "4c", 0, 0.5, 0], ["O", "4d", 0, 0.5, 0.25]], "relaxed_in": "r²SCAN", "starting_structure": "a calculated one from the Materials Project"}, "ground_state": {"method": "r²SCAN", "program": "dft", "energy_above_hull_meV_per_atom": 0, "magnetic_order": "antiferromagnetic"}, "notes_on_the_results": {"notes": ["The state that began with all its spins parallel has lost its moments, and lies 41 meV per spin above this order in r²SCAN, which is far less than parallel spins do in the model. So its spins don't follow the model, and none of these values can be relied on.", "In this calculation it is an insulator, with a gap of 0.33 eV. That is judged on a k-mesh, between whose points so narrow a gap may close.", "All of one atom's couplings add up to: Cu +87.5 meV. In such a sum each counts as positive where it favours this order. The model fades them out between 7 and 14 Å, and each sum is of the faded ones, though the chief couplings are given whole. In the model, parallel spins lie 87 meV per spin above this order, with the structure held.", "This order isn't quite stable in the model, but cooling it in UppASD finds nothing that is lower by a thousandth of its energy.", "In one direction its order has next to no stiffness, since its layers or chains are hardly coupled or since couplings cancel, and a lone layer or chain of such spins never quite orders. So the Monte Carlo's figure is only an estimate: the temperature at which the order spreads across the finite sample that was simulated, or across one of its layers. Whether and where the real crystal orders would depend on its anisotropy and on quantum fluctuations, which are left out.", "The magnons are from linear spin-wave theory without anisotropy. The long waves' speed in the slowest direction couldn't be settled. The highest magnons lie above this calculation's gap of about 0.33 eV, though the theory assumes that they lie far below the electrons' own excitations. So their bandwidth may be far too high.", "The response is on a k-mesh of 162 points, with a smearing of 0.05 eV.", "On Cu, r²SCAN's magnons are probably too high, as Sr₂CuO₂Cl₂'s are by nearly half.", "The remaining notes are on the crystal's structure and ground state.", "Without a U, the gap in r²SCAN of a compound with moments on an open d shell can be several times too narrow."]}, "run_times": {"this_property": ["r²SCAN single point (14 atoms, 96 k-points, spin-polarised, light settings): 9 s on 4 vCPUs (AMD EPYC).", "r²SCAN single point with exchange couplings (14 atoms, 162 k-points, spin-polarised): 4.0 min on 16 vCPUs (Intel Xeon).", "UppASD, classical Heisenberg Monte Carlo temperature scan with the model's ground state and spin waves (2 spins and 118 couplings per cell, supercells of some thousands of spins): 4.1 min on 2 vCPUs (AMD EPYC).", "Together these used 73 vCPU-minutes."]}}